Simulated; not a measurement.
{"what": "The passage of one Rh atom through monolayer 1H-MoS₂ with three empty S columns about one ring.", "series": ["Metals through monolayer 1H-MoS₂ with three empty S columns about one ring (the metal changes)", "Rh through openings in monolayer 1H-MoS₂ (the opening changes)"], "method": "Plane-wave PAW DFT in our DFT code, with a smooth cutoff about 450 eV, Gaussian smearing of 0.01 eV, a dipole correction and a search for lower electronic states at each minimum and top. Structures, and every value that names no other method, are from r²SCAN+rVV10 on Γ alone, at its own lattice constant. The values of HSE06+rVV10, rev-vdW-DF2, RPBE are single points at those structures, and not their own minima or saddles. HSE06's rVV10 has our DFT code's own fitted damping. RPBE has no dispersion. Each value under energies includes the change that r²SCAN+rVV10 gave on a Γ-centred 3×3 k-mesh. The periodic cell is neutral, with one guest, and the sheet free-standing, with no substrate, metal film or field. Energies are static, with no zero-point or thermal terms, and with collinear spin and no spin–orbit coupling.", "search": "The learned potential PET-MAD-S 1.6 proposed the structures: it dropped the atom on up to ten spots of each face (or of one, where they're alike) and put it at 16 random places in the sheet, all within 2.4 Å of the defect's middle, and relaxed 7 ways through, of which 1 had its minima relaxed in DFT. The minima and tops given here were then relaxed in r²SCAN+rVV10, with every atom free and the cell fixed, the tops by a climbing elastic band. The atom was also dropped into the widest channel in r²SCAN+rVV10 itself. The path is the lowest over all those hops, which may be joined through copies by symmetry. Hops that looked far lower than the highest weren't climbed. No path was tried on which the atom stays behind in place of one of the sheet's, so a lower route may exist. The landings and the path were chosen on the coarser k-mesh. In choosing the deepest minimum, one more within 0.15 eV of the lowest was also compared on the finer one.", "lab_check": "The barriers are unchecked, as we found no measured one for a metal's passage through a known opening. Against related measurements, mostly on supported sheets or bulk crystals, r²SCAN+rVV10 missed two of our marks. Taking a top under the free atom's energy plus 0.3 eV as passable, it gave 4 of 5 reported outcomes (3 of them inferred with DFT's help), but not the only one that was blocked, Au at bilayer silica. For K on graphene it gave a binding 46% (0.46 eV) stronger, and a height just over 7% lower, than those on graphite, against marks of 25% and 7%. It met our marks on 6 bond lengths in graphene's holes (1.2% off on average; 4 are EXAFS fits of N-doped carbon powders) and on adatoms' sites and magnetism (5 of 6 right, but not Co's site).", "known_errors": "The search can miss a lower path or minimum. A second one, with other random starts and twice the effort, moved 5 of 58 random cases' barriers by over 0.1 eV: one down by 0.4 eV (53%), and four up by 8 to 14%. Another learned potential led DFT to a barrier over 0.1 eV lower in 2 of 27 (by 4 to 5%), and to such a deeper minimum in 1 of 28 (by 7% of its binding). Cells about twice as large moved 10 barriers by 0.05 eV on average (1.5% of their mean, but 45% of the smallest), and their binding energies by up to 7%, though the cases that depend most on the k-mesh weren't among them. In 4 cases VASP, on the same structures, differed by up to 0.02 eV in the barrier (at most 8%) and up to 0.13 eV in the binding energy (29% of that one).", "definitions": "A minimum counts if the guest has pulled none of the sheet's atoms from its place and lies within 3.2 Å of the defect's axis, or else only where no other was found. A landing is the lowest such one that an atom dropped from that side relaxed into, which can lie within the sheet, or at which the proposed paths stopped at over 2.1 Å from the middle on that side, if the way from there has the same top. A barrier is the path's top over that landing, so it leaves out the energy to get away again afterwards. The binding energy is the free atom's and the empty sheet's, less that of the deepest minimum that counts, which needn't lie on the path. A height is over the sheet's middle plane, as that lies about the atom. The solid metal is fcc Rh.", "empty_sheet": {"cell": "Mo27S48", "unstrained_lattice_constant_A": 3.172, "faces_are_alike": true, "widest_straight_channel_radius_to_the_nuclei_A": 1.84, "cell_moment_muB": {"r²SCAN+rVV10": 2.0, "HSE06+rVV10": 2.0, "rev-vdW-DF2": 0.0, "RPBE": 2.0}, "highest_filled_and_lowest_empty_level_from_the_upper_vacuum_eV": {"r²SCAN+rVV10": [-5.76, -5.4], "HSE06+rVV10": [-6.04, -5.14]}, "about": "This is the lowest form that was found from starts near the plain cut. One whose atoms have hopped to other sites could be lower.", "largest_move_as_the_opening_relaxed_A": 0.34}, "free_atom_moment_muB": {"r²SCAN+rVV10": 3.0, "HSE06+rVV10": 3.0, "rev-vdW-DF2": 3.0, "RPBE": 3.0}, "outcome": "In r²SCAN+rVV10 the cell's moment is 1 μB at the upper landing and 3 at the top, so the barrier assumes that the spin changes freely on the way. In r²SCAN+rVV10 the opening holds the atom 2.6 eV more tightly than the perfect sheet does, so getting away costs more than passing.", "energies": {"barrier_from_above_eV": {"r²SCAN+rVV10": 0.96, "HSE06+rVV10": 0.82, "rev-vdW-DF2": 0.91, "RPBE": 1.29}, "binding_energy_eV": {"r²SCAN+rVV10": 5.58, "HSE06+rVV10": 5.01, "rev-vdW-DF2": 6.1, "RPBE": 4.92}, "top_over_the_free_atom_eV": {"r²SCAN+rVV10": -4.62, "HSE06+rVV10": -4.19, "rev-vdW-DF2": -5.19, "RPBE": -3.63}, "deepest_minimum_over_the_solid_metal_eV": {"r²SCAN+rVV10": 0.21}, "top_over_the_solid_metal_eV": {"r²SCAN+rVV10": 1.17}, "deepest_minimum_over_an_adatom_on_the_perfect_sheet_eV": {"r²SCAN+rVV10": -2.6, "HSE06+rVV10": -2.37, "rev-vdW-DF2": -2.81, "RPBE": -2.57}, "top_over_an_adatom_on_the_perfect_sheet_eV": {"r²SCAN+rVV10": -1.63, "HSE06+rVV10": -1.55, "rev-vdW-DF2": -1.9, "RPBE": -1.28}}, "agreement": {"barrier_from_above": "The 4 functionals span 0.47 eV (49% of r²SCAN+rVV10's value), and agree on the sign.", "binding_energy": "The 4 functionals span 1.18 eV (21% of r²SCAN+rVV10's value), and agree on the sign.", "top_over_the_free_atom": "The 4 functionals span 1.56 eV (34% of r²SCAN+rVV10's value), and agree on the sign."}, "rates": {"about": "log₁₀ of the passages a second of an atom at the upper landing, by Arrhenius's law with an assumed, and not calculated, attempt frequency of 10¹³ per second. It leaves out getting away on the far side, and the atom's leaving by easier ways.", "at_100_C": {"r²SCAN+rVV10": 0.0, "HSE06+rVV10": 1.9, "rev-vdW-DF2": 0.7, "RPBE": -4.4, "spread_in_decades": 6.3}, "at_400_C": {"r²SCAN+rVV10": 5.8, "HSE06+rVV10": 6.9, "rev-vdW-DF2": 6.2, "RPBE": 3.3, "spread_in_decades": 3.5}}, "landing_from_above": {"height_A": 1.5, "nearest_neighbours_A": {"Mo": [2.43, 2.45, 2.76, 3.11]}, "guest_hirshfeld_moment_muB": 0.53, "guest_bader_charge_e": -0.43, "sheet_bonds_opened": ["Mo–Mo from 2.81 to 3.45 Å", "Mo–Mo from 2.84 to 3.51 Å"], "largest_move_of_a_sheet_atom_A": 0.65, "cell_moment_muB": {"r²SCAN+rVV10": 1.0, "HSE06+rVV10": 1.0, "rev-vdW-DF2": 1.0, "RPBE": 1.0}, "highest_filled_and_lowest_empty_level_from_the_upper_vacuum_eV": {"r²SCAN+rVV10": [-5.61, -5.29], "HSE06+rVV10": [-5.98, -5.15]}}, "top_of_the_path": {"height_A": -0.0, "nearest_neighbours_A": {"Mo": [2.27, 2.31, 2.38, 3.08]}, "guest_hirshfeld_moment_muB": 0.17, "guest_bader_charge_e": -0.6, "sheet_bonds_opened": ["Mo–Mo from 2.81 to 4.01 Å", "Mo–Mo from 2.84 to 4.19 Å"], "largest_move_of_a_sheet_atom_A": 1.06, "cell_moment_muB": {"r²SCAN+rVV10": 3.0, "HSE06+rVV10": 3.0, "rev-vdW-DF2": 1.0, "RPBE": 1.0}, "highest_filled_and_lowest_empty_level_from_the_upper_vacuum_eV": {"r²SCAN+rVV10": [-5.68, -5.47], "HSE06+rVV10": [-5.99, -5.39]}, "energy_of_bending_the_sheet_alone_eV": 1.41}, "path": {"about": "From above to below, in r²SCAN+rVV10, without the finer mesh. Energies count from the landing from above, and the images' include the smearing's entropy.", "steps": [{"minimum_eV": 0.0, "height_A": 1.5, "nearest_neighbours_A": {"Mo": [2.43, 2.45, 2.76, 3.11]}}, {"hop": "climbed", "top_eV": 0.91, "images_height_A": [1.5, 0.83, -0.0, -0.6, -1.04, -1.5], "images_eV": [0.0, 0.27, 0.91, 0.4, 0.27, 0.0], "images_cell_moment_muB": [1.0, 1.0, 3.0, 1.0, 1.0, 1.0]}, {"minimum_eV": 0.0, "height_A": -1.5, "nearest_neighbours_A": {"Mo": [2.43, 2.45, 2.76, 3.11]}}], "crosses_this_far_from_the_axis_A": 1.5}, "structures": {"about": "Cartesian positions in Å, from r²SCAN+rVV10, of the guest and of 24 of the sheet's atoms about its way.", "cell": [[14.276, 8.242, 0.0], [-14.276, 8.242, 0.0], [0.0, 0.0, 17.0]], "empty": ["Mo 3.05 1.74 0.00", "S -3.13 3.54 1.55", "S -3.13 3.54 -1.55", "Mo 0.00 1.65 0.00", "Mo -1.56 4.42 0.00", "S 0.00 3.32 1.59", "S 0.00 3.32 -1.59", "Mo 1.56 4.42 0.00", "S 3.13 3.54 1.55", "S 3.13 3.54 -1.55", "Mo -3.07 -3.56 0.00", "S -1.51 -4.49 1.54", "S -1.51 -4.49 -1.54", "Mo 0.00 -3.51 0.00", "Mo -1.57 -0.68 0.00", "Mo 1.57 -0.68 0.00", "S 2.95 -1.66 1.58", "S 2.95 -1.66 -1.58", "Mo -4.66 -0.88 0.00", "S -2.95 -1.66 1.58", "S -2.95 -1.66 -1.58", "S -4.67 0.93 1.55", "S -4.67 0.93 -1.55", "Mo -3.05 1.74 0.00"], "landing_from_above": ["Rh -1.09 0.51 1.45", "Mo 3.08 1.83 0.02", "S -3.11 3.56 1.55", "S -3.13 3.57 -1.53", "Mo 0.40 1.72 -0.06", "Mo -1.54 4.45 0.00", "S 0.09 3.40 1.55", "S 0.07 3.44 -1.62", "Mo 1.61 4.51 -0.02", "S 3.17 3.63 1.56", "S 3.18 3.61 -1.56", "Mo -3.14 -3.68 -0.05", "S -1.59 -4.55 1.55", "S -1.56 -4.58 -1.59", "Mo -0.13 -3.55 -0.01", "Mo -1.33 -1.26 -0.19", "Mo 1.46 -0.57 0.05", "S 2.88 -1.62 1.60", "S 2.86 -1.62 -1.52", "Mo -4.64 -0.90 -0.02", "S -2.89 -1.77 1.48", "S -3.02 -1.82 -1.68", "S -4.65 0.90 1.55", "S -4.66 0.93 -1.54", "Mo -3.08 1.77 0.02"], "top_of_the_path": ["Rh -1.33 0.64 0.00", "Mo 3.16 1.89 0.00", "S -3.18 3.67 1.58", "S -3.18 3.67 -1.58", "Mo 0.53 1.94 0.00", "Mo -1.55 4.47 0.00", "S 0.13 3.53 1.61", "S 0.13 3.53 -1.61", "Mo 1.68 4.60 0.00", "S 3.23 3.67 1.57", "S 3.23 3.67 -1.57", "Mo -3.17 -3.80 0.00", "S -1.64 -4.71 1.61", "S -1.64 -4.71 -1.61", "Mo -0.18 -3.81 0.00", "Mo -1.20 -1.68 0.00", "Mo 1.53 -0.50 0.00", "S 2.87 -1.60 1.56", "S 2.87 -1.60 -1.56", "Mo -4.59 -0.88 0.00", "S -2.91 -1.92 1.57", "S -2.91 -1.92 -1.57", "S -4.74 0.91 1.58", "S -4.74 0.91 -1.58", "Mo -3.33 1.94 0.00"]}, "run_times": ["relaxation with r²SCAN+rVV10 in our DFT code (3 atoms): 6 s on 8 vCPUs (AMD EPYC).", "starting structures, relaxed by the learned potential PET-MAD-S 1.6 (75 atoms): 55 s on 4 vCPUs (AMD EPYC).", "r²SCAN+rVV10 relaxations in our DFT code, with searches for lower electronic states, 24 runs (75 to 76 atoms): 356 to 1,212 s each on 16 vCPUs (AMD EPYC).", "a search for resting places and paths, by the learned potential PET-MAD-S 1.6 (76 atoms): 895 s on 8 vCPUs (AMD EPYC).", "r²SCAN+rVV10 climbing elastic band in our DFT code, with a search for lower electronic states at its top (76 atoms): 1,109 s on 16 vCPUs (AMD EPYC).", "single points in our DFT code, with searches for lower electronic states, by r²SCAN+rVV10, rev-vdW-DF2, RPBE, 5 runs (1 to 76 atoms): 60 to 2,594 s each on 16 vCPUs (AMD EPYC, Intel Xeon Platinum 8488C).", "HSE06+rVV10 single point in our DFT code, started from r²SCAN+rVV10's, with searches for lower electronic states, 4 runs (1 to 76 atoms): 14 to 73 s each on one H200.", "single points in our DFT code, with searches for lower electronic states, by r²SCAN+rVV10 (75 atoms): 407 s on 16 vCPUs (AMD EPYC).", "r²SCAN+rVV10 relaxation of the solid metal in our DFT code (1 atoms): 10 s on 8 vCPUs (AMD EPYC)."]}